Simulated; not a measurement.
{"formula": "BiAm3Ru4O14", "space_group": "R-3m", "property": "band gap", "method": {"name": "HSE06, without phonons or spin–orbit coupling", "program": "our DFT code", "known_error": "We have no test on such magnets, and in our tests on four magnetic dioxides of actinides HSE06 missed the measured gap by 0.3 eV on average."}, "notes": ["The least direct gap is taken within one spin.", "With americium this gap may depend on the code: in our one test, of its diiodide, VASP's was 0.4 eV narrower than our DFT code's.", "Spin–orbit coupling, which is left out, may narrow or close this gap.", "In our tests on 266 insulators with bismuth, it took 0.45 eV off the gap in the median, and up to 1.7.", "HSE06's band edges were sought on its k-mesh, at points where the ground state's bands lie at or near their edges, and where its own levels pointed to a narrower gap. So a place that symmetry doesn't fix is usually taken from those bands, and is only rough.", "HSE06 with spin–orbit coupling isn't set up here for magnets.", "Coordinates of k are in the reciprocal axes of the conventional cell.", "The remaining notes are on the crystal's structure and ground state.", "Nearly all the compounds of Am from which the hull is built are copies of like elements' compounds, so a missing competing phase is likelier than usual.", "A partly filled 5f shell has several states in r²SCAN, and a calculation can end in one that is up to 0.1 eV per atom above the lowest, with another gap and another ranking of the magnetic orders. In our tests against measurement, r²SCAN bound trivalent americium too weakly, by about 0.8 eV for each Am atom, and tetravalent by 0.4. So it can make americium divalent where it really isn't.", "The ground state's moments on americium are the spins alone, without the orbital moments that spin–orbit coupling brings. In trivalent americium, the usual kind, the orbital moment cancels the spin, so americium may really have no moment.", "r²SCAN puts the filled 5f levels of americium too high and the empty ones too low, which can close a gap, and then makes its magnetic order unreliable.", "Without a U, r²SCAN can turn an insulating oxide or halide with moments into a metal.", "The magnetic orders were compared without spin–orbit coupling, which is strong on Ru, and can change which is lowest.", "r²SCAN can give a metal moments that are too large, or that the real one lacks, and can choose the wrong order."], "caution": "Some of these results are doubtful; see the notes after them.", "structure": {"cell": {"a": 7.344, "c": 17.617}, "sites": [["Bi", "3a", 0, 0, 0], ["Am", "9d", 0.5, 0, 0.5], ["Ru", "3b", 0, 0, 0.5], ["Ru", "9e", 0.5, 0, 0], ["O", "6c", 0, 0, 0.1284], ["O", "18h", 0.1383, 0.8617, 0.4444], ["O", "18h", 0.1378, 0.8622, 0.6933]], "relaxed_in": "r²SCAN", "starting_structure": "a guess, made by putting other elements into another crystal's structure, with its cell estimated from like compounds, by learned potentials and a fit to DFT's volumes"}, "values": {"band_gap_eV": 0.8, "gap_type": "indirect", "valence_top_at": "near k = (0, 0.22, 1.44)", "conduction_bottom_at": "Γ", "least_direct_gap_eV": 0.86, "least_direct_gap_at": "Γ", "band_gap_with_spin_orbit_eV": null}, "ground_state": {"method": "r²SCAN", "program": "our DFT code", "energy_above_hull_meV_per_atom": 8, "band_gap_eV": 0.0, "band_gap_with_spin_orbit_eV": 0.0, "magnetic_order": "ferrimagnetic"}, "notes_on_the_results": {"notes": ["Both edges belong to the majority spin.", "HSE06 can hold up moments and open a false gap in a compound of a 4d or 5d metal that is really a metal, as many ruthenates and molybdates are.", "The structure was relaxed as a metal's, since r²SCAN leaves it no gap.", "The remaining notes are on the crystal's structure and ground state.", "Spin–orbit coupling takes the ground state's density of states at the Fermi level from 0.29 to 0.36 per eV per atom."]}, "run_times": {"this_property": ["Our DFT code, HSE06 single point with band energies, 2 runs (22 atoms, 4×4×4 k-mesh, spin-polarised): 9.7 min (bands at 3 k-points) and 13 min (bands at 5 k-points) on 16 vCPUs (Intel Xeon).", "Our DFT code, HSE06 single point with band energies (22 atoms, 4×4×4 k-mesh, bands at 5 k-points, spin-polarised): 4.5 min on 32 vCPUs (Intel Xeon).", "Our DFT code, PBEsol+U single point, 6 runs (22 atoms, 2×2×2 k-mesh, spin-polarised): 25 to 46 s each on 4 vCPUs (Intel Xeon), summing to 3.4 min.", "Our DFT code, PBEsol+U search for the lowest filling of the orbitals (22 atoms, 2×2×2 k-mesh, spin-polarised, light settings): 6.0 min on 4 vCPUs (Intel Xeon).", "Together these used 9.0 vCPU-hours."]}}